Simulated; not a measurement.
{"formula": "Hf3Rh2Ga3", "space_group": "P-62m", "property": "orbital make-up of the electronic states", "method": {"name": "r²SCAN, with Löwdin's projections of the states", "program": "our DFT code", "known_error": "In our tests on 61 crystals, our DFT code and VASP agreed within 0.05 eV on a centre and 1 point on a share nine times in ten, but another choice of orbitals often changes a share by 10 to 60% of itself, and typically moves a centre by 0.1 eV, or by 0.3 for an early metal's d and 0.7 for a metal's p."}, "notes": ["Our DFT code projects the states on free atoms' orbitals, made orthogonal by Löwdin's method, and our own script averages over energy, so counts and shares are approximate.", "A shell's centre is the mean energy of the middle 80% of its filled states, over all its element's atoms, and its marks are the means around their 10% and 90% points. Its count includes its share of the bonds, so a formally empty shell has one too.", "Energies are from the Fermi level, and states are counted down to −12 eV, or −17 for Hf 5d, Ga 4s and Ga 4p. A shell may have gaps between its marks, so its centre is a mean and needn't be a level. Weight in a distant band can pull a mark far out, and the centre too.", "Densities of states are of both spins, and are converged to about 5%, except beside narrow peaks and in dips. Those at the Fermi level are averaged over about 0.1 eV, so beside a steep edge they take in its tail.", "The rest of the states lies in shells that aren't named, such as most elements' outer s, or in no orbital, as between the atoms. Most metals' empty p shells aren't projected on, so their neighbours' counts and shares take in part of that weight.", "These states are calculated without spin–orbit coupling, which would split Hf 5d."], "structure": {"cell": {"a": 7.05, "c": 3.277}, "sites": [["Hf", "3f", 0.4113, 0, 0], ["Rh", "2d", "1/3", "2/3", 0.5], ["Ga", "3g", 0.7689, 0, 0.5]], "relaxed_in": "r²SCAN", "starting_structure": "a calculated one from the Alexandria database"}, "values": {"filled_shells": {"Hf 5d": {"electrons_per_atom": 2.9, "centre_eV": -2.77, "lower_mark_eV": -5.8, "upper_mark_eV": -0.4}, "Rh 4d": {"electrons_per_atom": 8.3, "centre_eV": -3.28, "lower_mark_eV": -4.7, "upper_mark_eV": -1.5}, "Ga 4s": {"electrons_per_atom": 1.1, "centre_eV": -6.62, "lower_mark_eV": -9.1, "upper_mark_eV": -2.1}, "Ga 4p": {"electrons_per_atom": 2.3, "centre_eV": -3.0, "lower_mark_eV": -6.9, "upper_mark_eV": -0.5}}, "states_at_the_fermi_level_per_eV_per_atom": 0.46, "mean_states_per_eV_per_atom_in_ranges_from_the_fermi_level": {"−1.5 to 0 eV": 0.58, "−0.3 to 0 eV": 0.58, "0 to 0.3 eV": 0.35, "0 to 1.5 eV": 0.44}, "shares_at_the_fermi_level_percent": {"Hf 5d": 46, "Ga 4p": 24, "Rh 4d": 18, "Ga 4s": 3, "the rest": 8}, "states_at_the_fermi_level_per_eV_per_atom_of_its_element": {"Hf 5d": 0.56, "Rh 4d": 0.34, "Ga 4s": 0.033, "Ga 4p": 0.3}}, "ground_state": {"method": "r²SCAN", "program": "our DFT code", "energy_above_hull_meV_per_atom": 97, "magnetic_order": "none"}, "notes_on_the_results": {"notes": ["Within 1.5 eV of the Fermi level the density of states, per eV and atom and averaged over about 0.1 eV, is highest (0.71) at the lower end of that range. Within 1.5 eV of the Fermi level it is lowest (0.33) at +0.25 eV."]}, "run_times": {"this_property": ["Our DFT code, r²SCAN single point with density of states (8 atoms, 396 k-points, 2,420-point k-mesh for the density of states): 2.8 min on 4 vCPUs (Intel Xeon)."]}}